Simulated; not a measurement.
{"material": "A free film of antipolar orthorhombic (Pbca) Hf0.5Zr0.5O2 with (100) faces, 6 layers of cations thick, at +1.5% biaxial strain, bare", "series": ["A free film of antipolar orthorhombic (Pbca) Hf0.5Zr0.5O2 with (100) faces, 6 layers of cations thick, bare. What changes is the strain.", "A free film of Hf0.5Zr0.5O2 with faces that come from the fluorite cube's {100}, 6 layers of cations thick, at +1.5% biaxial strain, bare. What changes is the phase and its face.", "A free film of a compound in the phase antipolar orthorhombic (Pbca) with (100) faces, 6 layers of cations thick, at +1.5% biaxial strain, bare. What changes is the compound."], "method": "Plane-wave PAW DFT in VASP 6.6.1, with static nuclei and a 600 eV cutoff, on a neutral periodic film of Zr6Hf6O24 with 14 Å of vacuum and a dipole correction. It was cut from the crystal's r²SCAN+rVV10 structure (indexed on a cell of 10.023, 5.238 and 5.063 Å at 90.0°, 90.0° and 90.0°), with a face of 5.139 × 5.317 Å at 90.0°. Hf and Zr fill alternate planes, which cross the film. Energies are on a 2×2 k-mesh that is shifted off Γ. Levels are on a 2×2 one with Γ, which can miss a band's edge, and so are HSE06's energies, as differences from r²SCAN+rVV10's. One-shot HSE06 is HSE06's energy and levels on r²SCAN+rVV10's orbitals, without self-consistency. There is no vibrational energy, substrate or electrode. The learned potential PET-MAD, with an electrostatic term of ours, relaxed 182 arrangements of a face on 1 cut between the layers of cations, with the inside held, and then 22 whole films. It also relaxed 39 starts made from the forms that like films take at another thickness or strain, in a smaller cell or in a like compound, or from its own with Hf and Zr exchanged. With steps from PET-MAD, r²SCAN+rVV10 relaxed 4 structures, and this is the lowest that keeps the phase. The others ended +0.13, -0.37 and -0.73 eV from it. No larger cell was searched, and no other phase unless this film or a like one fell into it. Every atom was free, with no symmetry. The other functionals' values are single points on that structure and on its crystal's. By our own marks, a film keeps its phase if at most a twentieth of its middle layers' bonds break, as few are new, and as vectors they lie within 0.35 Å of the crystal's on average. A bond that moves by over 1.2 Å counts as broken.", "known_errors": ["r²SCAN+rVV10's bare surface energies, as means over Wulff shapes, against 17 measured on oxides, nearly all by calorimetry on powders: 28% off on average (our mark is 25%), and 7 are too large in size; the changes between them are 79% off (mark 50%), and 37 of 49 go the right way. This missed our marks. The measurements disagree too: monoclinic ZrO2 has 3.45 J/m² by its heat of solution (Radha et al., 2009), and 1.93 by that of adsorbing water (Drazin and Castro, 2015).", "r²SCAN+rVV10's shifts of the outer atoms, against 18 from diffraction on TiO2, Al2O3, MgO and ZnO: 64% off on average (our mark is 40%), and 12 are too large in size; 16 of 18 have the right sign. This missed our marks.", "The crystals' ionisation energies in HSE06, one-shot or self-consistent, against 9 from photoemission on oxides and GaN: 7% off on average (our mark is 10%), and 3 are too large in size; the changes between them are 71% off (mark 50%), and 24 of 27 go the right way. This missed our marks.", "A search with twice the effort, from another seed, found a lower form, by over 0.02 J/m², in 0 of 40 bare films that keep their phase. The largest gain was 0.00 J/m², or 0% of their mean surface energy.", "The records give the forms so found, but a film with no such start may have missed as much.", "In PBEsol, Quantum ESPRESSO's energies for each area differ from VASP's by 1.1% on average, in 82 of our bare films.", "On average over the 306 of our bare Hf0.5Zr0.5O2 films that had both, one-shot HSE06 differs from self-consistent HSE06 by 0.2% in the energy for each area, +0.05 eV (+0.6%) in the ionisation energy and +0.13 eV (+2.4%) in the gap."], "doubts": ["Some of these results are doubtful; see the notes after them."], "thickness_at_the_crystal's_density_nm": 1.48, "r²SCAN+rVV10_phase": "Of the 40 bonds that its middle has as cut, it has broken 0, and it has made 0 new. As vectors they lie 0.03 Å from the crystal's. The coordination there is 6.9. So it keeps its phase. It is only metastable, as another film that was found lies 0.73 eV a cell (61 meV per cation) lower in r²SCAN+rVV10, at the same lattice. Of the 40 bonds that that one's middle has as cut, it has broken 15, and it has made 4 new. As vectors they lie 1.00 Å from the crystal's. The coordination there is 6.5. So it has left its phase, as it was cut. Of the compound's crystals that we calculated, each turned and strained to fit, the nearest to its middle is monoclinic (P2₁/c), with the atoms a root-mean-square 0.15 Å off, and the next is non-polar orthorhombic (Pbcn), at 0.34 Å.", "energies": {"about": "The film's energy over that of its crystal under the same strain, for the area of its two faces, so it's their mean.", "surface_energy_J_per_m2": {"r²SCAN+rVV10": 2.134, "r²SCAN": 1.89, "PBEsol": 1.734, "LDA": 1.946, "one-shot HSE06": 1.75, "HSE06": 1.746, "spread_as_percent_of_the_main_value": 19}, "the_compound's_usual_phase": "monoclinic (P2₁/c)", "the_film's_energy_over_that_phase's_crystal_meV_per_cation": {"r²SCAN+rVV10": 648.1, "r²SCAN": 592.6, "PBEsol": 555.6, "LDA": 621.1, "one-shot HSE06": 575.0, "HSE06": 574.4}, "its_own_crystal's_part_of_that_meV_per_cation": {"r²SCAN+rVV10": 41.4, "r²SCAN": 55.3, "PBEsol": 62.7, "LDA": 67.9, "one-shot HSE06": 77.5, "HSE06": 78.1}}, "r²SCAN+rVV10_stress": {"about": "The film's stress beyond its crystal's, as the mean of its two faces. It's positive where a face would shrink, and x is along the cell's first axis.", "surface_stress_N_per_m": {"xx": -2.8, "yy": 0.05, "xy": 0.0}, "the_crystal's_own_GPa": {"xx": 6.09, "yy": 6.53, "xy": 0.01}}, "levels_eV": {"the_top's_vacuum_over_the_bottom's": {"r²SCAN+rVV10": 0.0, "r²SCAN": 0.0, "PBEsol": 0.0, "LDA": 0.0, "HSE06": 0.0}, "about_the_edges": "Against the vacuum beside each face. The film's own edges are its last filled and first empty levels, wherever in the film they lie. The crystal's edges are those of the bulk, placed by the mean potential at the middle layers' cations, so they leave out surface states and confinement.", "the_film's_own_edges": {"r²SCAN+rVV10": {"top": {"ionisation_energy": 7.41, "electron_affinity": 3.36}, "bottom": {"ionisation_energy": 7.41, "electron_affinity": 3.36}, "gap": 4.05}, "one-shot HSE06": {"top": {"ionisation_energy": 8.15, "electron_affinity": 2.91}, "bottom": {"ionisation_energy": 8.15, "electron_affinity": 2.91}, "gap": 5.24}, "HSE06": {"top": {"ionisation_energy": 8.13, "electron_affinity": 2.99}, "bottom": {"ionisation_energy": 8.13, "electron_affinity": 2.99}, "gap": 5.14}}, "the_crystal's_edges": {"r²SCAN+rVV10": {"top": {"ionisation_energy": 7.93, "electron_affinity": 3.49}, "bottom": {"ionisation_energy": 7.93, "electron_affinity": 3.49}, "gap": 4.44}, "one-shot HSE06": {"top": {"ionisation_energy": 8.69, "electron_affinity": 3.01}, "bottom": {"ionisation_energy": 8.69, "electron_affinity": 3.01}, "gap": 5.68}, "HSE06": {"top": {"ionisation_energy": 8.69, "electron_affinity": 3.1}, "bottom": {"ionisation_energy": 8.69, "electron_affinity": 3.1}, "gap": 5.59}}}, "r²SCAN+rVV10_structure": {"about": "Coordinations are Hoppe's effective ones, with their weighted bond lengths. An anion's charge is Bader's, with its hydrogens'. A face's anions are those down to 1.2 Å under its outer layer of cations.", "space_group_within_0.05_A": "P2_1", "its_cut_leaves_two_like_faces": true, "the_crystal": {"coordination": 6.8, "bond_A": 2.153, "bader_charge_e": 2.67, "anions": ["8 O on 3 cations at 2.12 Å, -1.33 e", "8 O on 4 cations at 2.19 Å, -1.34 e"]}, "layers_of_cations_from_the_top": {"coordination": [5.3, 6.8, 6.9, 6.9, 6.8, 5.3], "bond_A": [2.08, 2.149, 2.155, 2.155, 2.149, 2.08], "bader_charge_e": [2.58, 2.66, 2.67, 2.67, 2.66, 2.58]}, "spacings_between_them_A": [2.218, 2.681, 2.267, 2.681, 2.218], "their_changes_from_the_crystal's_percent": [-2.4, 0.2, -0.2, 0.2, -2.4], "each_face's_anions_and_any_foreign_ones_inside": {"top": ["2 O on 2 cations at 1.98 Å, -1.22 e", "2 O on 4 cations at 2.24 Å, -1.37 e"], "bottom": ["2 O on 2 cations at 1.98 Å, -1.22 e", "2 O on 4 cations at 2.24 Å, -1.37 e"]}, "cell_A": [[5.139, 0.0, 0.0], [0.0, 5.317, 0.0], [0.0, 0.0, 28.1]], "fractional_positions": {"O": "0.0827 0.1769 0.7505; 0.5811 0.3453 0.7502; 0.0088 0.7321 0.6868; 0.5046 0.7738 0.6868; 0.4933 0.2485 0.6642; 0.9962 0.2571 0.6641; 0.8759 0.8795 0.6027; 0.3719 0.6331 0.6020; 0.3672 0.1300 0.5739; 0.8704 0.3832 0.5729; 0.0040 0.7655 0.5086; 0.5001 0.7396 0.5085; 0.0013 0.2396 0.4915; 0.4975 0.2655 0.4915; 0.6312 0.8832 0.4271; 0.1344 0.6300 0.4262; 0.1297 0.1331 0.3980; 0.6256 0.3794 0.3974; 0.5054 0.7570 0.3360; 0.0083 0.7485 0.3359; 0.9971 0.2739 0.3133; 0.4929 0.2322 0.3132; 0.9206 0.8454 0.2498; 0.4190 0.6771 0.2495", "Zr": "0.7632 0.0758 0.7164; 0.7496 0.5498 0.6356; 0.7462 0.0421 0.5404; 0.7553 0.5422 0.4596; 0.7520 0.0498 0.3644; 0.7384 0.5759 0.2837", "Hf": "0.2643 0.4390 0.7130; 0.2482 0.9576 0.6359; 0.2453 0.4634 0.5403; 0.2562 0.9634 0.4598; 0.2534 0.4577 0.3641; 0.2373 0.9391 0.2870"}}, "notes_on_the_results": {"doubts": ["Any faces with which it leaves its phase are passed over, so its faces needn't be those that it has at other thicknesses.", "No barrier towards the lower film was calculated, so this one may only rest on a shoulder on the way there."]}, "run_times": ["a crystal's r²SCAN+rVV10 relaxation in VASP, with steps from PET-MAD, 6 runs (12 to 24 atoms): 246 to 776 s each on 16 vCPUs (AMD EPYC, Intel Xeon).", "a search of the faces with the learned potential PET-MAD, 2 runs (36 atoms): 80 to 125 s each on 16 vCPUs (AMD EPYC, Intel Xeon).", "a film's r²SCAN+rVV10 relaxation in VASP, with steps from PET-MAD, 4 runs (36 atoms): 497 to 1,048 s each on 16 vCPUs (AMD EPYC, Intel Xeon).", "relaxations with the learned potential PET-MAD, 6 runs (36 atoms): 48 to 59 s each on 8 vCPUs (AMD EPYC, Intel Xeon).", "a film's single points in VASP, in r²SCAN+rVV10, r²SCAN, PBEsol and the LDA, with Bader's charges by critic2 (36 atoms): 662 s on 16 vCPUs (Intel Xeon).", "a film's one-shot HSE06 single point in VASP, after one in r²SCAN+rVV10 (36 atoms): 567 s on 16 vCPUs (Intel Xeon).", "a film's HSE06 single point in VASP, after one in r²SCAN+rVV10 (36 atoms): 1,934 s on 32 vCPUs (AMD EPYC).", "a crystal's single points in VASP, in r²SCAN+rVV10, r²SCAN, PBEsol and the LDA, with Bader's charges by critic2, 2 runs (24 atoms): 262 to 454 s each on 8 vCPUs (AMD EPYC, Intel Xeon).", "a crystal's one-shot HSE06 single point in VASP, after one in r²SCAN+rVV10, 3 runs (24 atoms): 183 to 281 s each on 16 vCPUs (AMD EPYC, Intel Xeon).", "a crystal's HSE06 single point in VASP, after one in r²SCAN+rVV10, 4 runs (12 to 24 atoms): 929 to 4,930 s each on 32 vCPUs (AMD EPYC).", "a crystal's single points in VASP, in r²SCAN+rVV10, r²SCAN, PBEsol and the LDA, with Bader's charges by critic2, 2 runs (12 to 24 atoms): 322 to 505 s each on 16 vCPUs (AMD EPYC).", "a crystal's one-shot HSE06 single point in VASP, after one in r²SCAN+rVV10 (12 atoms): 210 s on 8 vCPUs (AMD EPYC)."]}